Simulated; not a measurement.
{"formula": "NbCrGa", "space_group": "Amm2", "property": "magnetic ground state among collinear orders", "method": {"name": "r²SCAN", "program": "dft", "known_error": "On metals of V to Ni other than oxides and halides in our tests, it told rightly whether a magnet has a net moment or is an antiferromagnet in 82 of 96, made strong magnets' net moments 14% too large on average, and gave moments to 13 of 22 that have no magnetic order. Its competing phases and elements may have used any of our builds. Put on one zero, their energies agreed within 0.13 meV per atom in nine of ten, but about one magnetic run in fifty ended in another state."}, "notes": ["The moments are spins alone, and a site's is that within a sphere whose radius is about 0.4 of its atom's shortest bond.", "A label such as Nb1 counts that element's sites, in the structure's order.", "r²SCAN puts the magnetic metals Cr, Fe and Co too low in energy beside many of their compounds, so one that has been made can seem unstable, most of all where that element is among its competing phases.", "Plain r²SCAN's moments in the antiferromagnetic metals that we tested were about right where the measured ones are large, but 1 to 2 μB too high where those are about 2 μB or less. Plain r²SCAN also gives moments, small or large, to many metals that have no magnetic order."], "caution": "Some of these results are doubtful; see the notes after them.", "values": {"magnetic_order": "antiferromagnetic", "kind_of_order_is_decided_in_this_method": true, "net_moment_μB_per_formula_unit": 0.0, "site_moments_μB": {"Nb1": [0.06, -0.06], "Nb2": [0.06, -0.06], "Cr1": [2.4, -2.4], "Cr2": [2.0, -2.0]}, "list_of_orders": [{"order": "the ground state's order (spins opposed in all of the Cr1–Cr2 pairs at 2.38 Å, all of the Cr2–Cr2 pairs at 2.47 Å, none of the Cr1–Cr1 pairs at 3.81 Å, none at 4.17 Å and half of the Cr1–Cr2 pairs at 4.44 Å)", "energy_meV_per_magnetic_atom": -28}, {"order": "spins opposed in all of the Cr1–Cr2 pairs at 2.38 Å, none of the Cr2–Cr2 pairs at 2.47 Å, none of the Cr1–Cr1 pairs at 3.81 Å, all at 4.17 Å and none of the Cr1–Cr2 pairs at 4.44 Å (1.3 to 2.1 μB on Cr)", "energy_meV_per_magnetic_atom": -6.4}, {"order": "spins opposed in all of the Cr1–Cr2 pairs at 2.38 Å, none of the Cr2–Cr2 pairs at 2.47 Å, none of the Cr1–Cr1 pairs at 3.81 Å, none at 4.17 Å and all of the Cr1–Cr2 pairs at 4.44 Å (1.1 to 2.0 μB on Cr)", "energy_meV_per_magnetic_atom": 0}]}, "structure": {"cell": {"a": 8.038, "b": 5.034, "c": 8.946}, "sites": [["Nb", "4c", 0.184, 0, 0], ["Nb", "4c", 0.3095, 0, 0.3388], ["Cr", "4c", 0.2394, 0, 0.6771], ["Cr", "4d", 0, 0.2409, 0.2494], ["Ga", "2a", 0, 0, 0.4944], ["Ga", "2b", 0.5, 0, 0.8416], ["Ga", "4e", 0.5, 0.2453, 0.0863]], "relaxed_in": "r²SCAN", "starting_structure": "a calculated one from the Alexandria database"}, "ground_state": {"method": "r²SCAN", "program": "dft", "energy_above_hull_meV_per_atom": 127}, "notes_on_the_results": {"notes": ["By their coarse meshes of k-points, the list's energies can be several meV off.", "Spins are opposed in all of the Cr1–Cr2 pairs at 2.41 Å and in all of the Cr2–Cr2 pairs at 2.43 Å.", "This is the lowest state found from 21 collinear starts. The list's distances and energies, per Cr, are from rougher runs with fewer k-points, on the structure relaxed from parallel spins. With the two compared states relaxed and with the full k-points, this state lies 45 meV per Cr below the state that parallel spins led to. Some spins of a parallel start turned over by themselves, so there is no relaxed parallel state to compare with. The list leaves out further states, from +1.6 up.", "In its magnetic order, a distortion strains the crystal by up to 0.5% and shifts atoms by up to 0.03 Å, which is averaged out in the structure that is given."]}}